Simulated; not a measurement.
{"formula": "Rb3Au7", "space_group": "Cmmm", "property": "plasma frequency and Fermi velocity", "method": {"name": "r²SCAN", "program": "The DFT code and BoltzTraP2 26.3.1", "known_error": "In our tests on 28 metals, its plasma frequencies missed the measured ones by 13% in the median and were mostly too high, most of all in the magnets Fe and FeSn, at 1.7 and 2.6 times the measured."}, "notes": ["BoltzTraP2 interpolated the bands from 914 irreducible k-points. The sums over the Fermi surface are at 300 K, without spin–orbit coupling. The plasma frequency is Drude's, unscreened. All electrons are taken to have one mean free path λ, which isn't calculated. Correlations that make electrons heavier are left out."], "structure": {"cell": {"a": 5.613, "b": 13.428, "c": 7.308}, "sites": [["Rb", "2a", 0, 0, 0], ["Rb", "4j", 0, 0.1631, 0.5], ["Au", "2c", 0.5, 0, 0.5], ["Au", "4e", 0.25, 0.25, 0], ["Au", "8n", 0, 0.3919, 0.1966]], "relaxed_in": "r²SCAN", "starting_structure": "a measured one from the Crystallography Open Database"}, "values": {"plasma_frequency_eV": 3.36, "rms_fermi_velocity_1e5_m_per_s": 7.76, "resistivity_times_mean_free_path_1e-16_ohm_m2": 35.7, "lowest_plasma_frequency_eV": 2.46, "highest_plasma_frequency_eV": 4.51, "resistivity_times_mean_free_path_along_best_axis_1e-16_ohm_m2": 20.4, "resistivity_times_mean_free_path_along_worst_axis_1e-16_ohm_m2": 65.4}, "ground_state": {"method": "r²SCAN", "program": "dft", "energy_above_hull_meV_per_atom": 0, "magnetic_order": "none"}, "notes_on_the_results": {"notes": ["The plasma frequency is 4.51 eV along c, 2.74 along b and 2.46 along a, with a root mean square of 3.36. On their own k-mesh, these sums have 0.20 states per eV and atom at the Fermi level.", "The resistivity times λ is 20.4 × 10⁻¹⁶ Ω m² along c, 51.0 along b and 65.4 along a, with a harmonic mean of 35.7."]}, "run_times": {"this_property": ["r²SCAN single point with band energies, 7 runs (10 atoms, 160 k-points): from 12 s (bands at 60 k-points) to 40 s (bands at 914 k-points) on 16 vCPUs (AMD EPYC), summing to 2.4 min.", "BoltzTraP2, band interpolation and Boltzmann transport, 4 runs (10 atoms, 3 bands): from 4 s (60 irreducible k-points) to 6 s (914 irreducible k-points) on 4 vCPUs (AMD EPYC), summing to 19 s.", "Together these used 40 vCPU-minutes."]}}